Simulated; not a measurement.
{"formula": "TaFe6P4", "space_group": "P-6m2", "property": "plasma frequency and Fermi velocity", "method": {"name": "r²SCAN", "program": "The DFT code and BoltzTraP2 26.3.1", "known_error": "In our tests on 28 metals, its plasma frequencies missed the measured ones by 13% in the median and were mostly too high, most of all in the magnets Fe and FeSn, at 1.7 and 2.6 times the measured."}, "notes": ["BoltzTraP2 interpolated the bands from 247 irreducible k-points. The sums over the Fermi surface are at 300 K, without spin–orbit coupling. The plasma frequency is Drude's, unscreened. All electrons are taken to have one mean free path λ, which isn't calculated. Correlations that make electrons heavier are left out.", "These are the figures of the magnetic order that is given, and can change much with that order.", "The remaining notes are on the crystal's structure and ground state.", "r²SCAN puts the magnetic metals Cr, Fe and Co too low in energy beside many of their compounds, so one that has been made can seem unstable, most of all where that element is among its competing phases.", "r²SCAN can give a metal moments that are too large, or that the real one lacks, and can choose the wrong order."], "caution": "The crystal's structure or ground state is in some doubt; see the notes after the results.", "structure": {"cell": {"a": 6.519, "c": 3.478}, "sites": [["Ta", "1a", 0, 0, 0], ["Fe", "3j", 0.5397, 0.4603, 0], ["Fe", "3k", 0.1994, 0.8006, 0.5], ["P", "1c", "1/3", "2/3", 0], ["P", "3k", 0.8189, 0.1811, 0.5]], "relaxed_in": "r²SCAN", "starting_structure": "a guess, made by putting other elements into another crystal's structure, and relaxing or resizing it with learned potentials"}, "values": {"plasma_frequency_eV": 1.0, "rms_fermi_velocity_1e5_m_per_s": 0.92, "resistivity_times_mean_free_path_1e-16_ohm_m2": 48.9, "lowest_plasma_frequency_eV": 0.95, "highest_plasma_frequency_eV": 1.03, "resistivity_times_mean_free_path_along_best_axis_1e-16_ohm_m2": 47.7, "resistivity_times_mean_free_path_along_worst_axis_1e-16_ohm_m2": 51.6}, "ground_state": {"method": "r²SCAN", "program": "dft", "energy_above_hull_meV_per_atom": 88, "magnetic_order": "antiferromagnetic"}, "notes_on_the_results": {"notes": ["The plasma frequency is 1.03 eV in the ab plane and 0.95 along c, with a root mean square of 1.00. On their own k-mesh, these sums have 0.53 states per eV and atom at the Fermi level.", "The resistivity times λ is 47.7 × 10⁻¹⁶ Ω m² in the ab plane and 51.6 along c, with a harmonic mean of 48.9.", "The remaining notes are on the crystal's structure and ground state.", "In its magnetic order, a distortion shifts atoms by up to 0.06 Å, which is averaged out in the structure that is given."]}, "run_times": {"this_property": ["r²SCAN single point with band energies, 5 runs (22 atoms, 448 k-points, spin-polarised): from 37 s (bands at 42 k-points) to 2.6 min (bands at 320 k-points) on 16 vCPUs (AMD EPYC), summing to 8.7 min.", "BoltzTraP2, band interpolation and Boltzmann transport, 3 runs (22 atoms, 14 bands): from 6 s (42 irreducible k-points) to 7 s (247 irreducible k-points) on 4 vCPUs (AMD EPYC), summing to 19 s.", "Together these used 2.3 vCPU-hours."]}}